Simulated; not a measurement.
{"kind": "a ferroelectric domain wall's energy and its barrier to moving", "material": "ZrO₂", "phase": "the polar orthorhombic phase (Pca2₁), with its long axis a, its polar and spacer layers of oxygen stacked along b, and its polar axis c. Its non-polar parent is taken as the cubic fluorite", "condition": "a bulk crystal strained across its polar axis, by 0% along a and −3% along b, with c relaxed, as in a film", "wall": "180° wall on (100), with the tetragonal pattern kept and the polar layers shifted by half a cell", "domains": "B is A under the operation (a,−b,−c) about a cation's site of the cubic fluorite. The tetragonal pattern is the oxygen columns' alternating shift along a.", "route": "As the wall moves, each oxygen stays within its own tetrahedron of cations.", "method": "Plane-wave PAW DFT at 0 K, with no applied field and no zero-point energy, in our DFT code, whose builds are named with the runs below. The main method is r²SCAN+rVV10, on whose forces the structures were relaxed. The periodic cell has 120 sites and two walls, and is 53 Å long. Its first two vectors are the single domain's, and its third was free, under that domain's own stress, so that the energies are enthalpies. The two domains were joined at a plane and relaxed. After a first, narrower search, the learned potential PET-MAD relaxed 180 shaken or shifted copies of one wall, in 2 rounds that each began from the lowest form so far. DFT relaxed 3 forms, that of the first search included, each with the second wall made an image of the first, and the wall's energy is half of the cell's excess. A form was barred if it changed the middle of a domain, moved the wall, left over 11.5 Å with no polar row or reversed the polarisation more than once. The step is a climbing elastic band of 21 images, on which one wall moves by 2.64 Å to its next like place, everywhere at once. PET-MAD relaxed 12 starting paths, and DFT 1 of them, with steps that the potential proposed. For those starts and steps, a rough term for long-range electric fields was added to the potential. r²SCAN and PBEsol each relaxed the main method's form again, on its own relaxed crystal's lattice, and its band too if that form lasted. The values in LDA and HSE06 are single points on the main method's structures, stretched to each one's own lattice, which tend to agree better than separate relaxations would. Our DFT code's energies are on a 4×4×1 k-mesh through Γ, where the relaxations had it shifted, at a cutoff of 540 eV (510 in HSE06). Its search for lower electronic states was on for each of those points, which were closed shells, without spin. A real wall moves far more easily, by small nuclei and with the help of heat.", "numerical_checks": "In a few early wurtzites and PbTiO₃, VASP's wall energies and barriers on the same structures lay within 3% of these. In 19 walls a search three times as wide changed no energy by over 0.1%, and lowered no barrier by over 3.4 mJ/m² (7%). In short cells of 17 wurtzites and PbTiO₃ the RPA's wall energies lay 3 to 14% over r²SCAN's, and its barriers within 9%. In AgI, CuI and CuBr its energies were 25 to 290% higher, and its barriers up to 41%. In nine fluorites its energies lay within 3%, but for the Pbca wall's, which were about 10 mJ/m² (35 to 71%) lower, and its barriers were up to 54% higher. In longer cells GaN's values moved by under 1%, and the energy and barrier of PbTiO₃'s 90° wall by 1.5 and 11%.", "series": ["The 180° wall on (100), with the tetragonal pattern kept and the polar layers shifted by half a cell, moving so that each oxygen stays within its own tetrahedron of cations, in bulk ZrO₂ that is strained across its polar axis, changing the strain along b"], "lab_check": "No measured wall energy, barrier or binding energy was found for HfO₂ or ZrO₂, so these values are unchecked. Of the first twelve 180° walls calculated in Hf₀.₅Zr₀.₅O₂, the main method's lowest is the one that is locally Pbca, which is the one that has been imaged (PMC8814215). That is a weak test, since earlier calculations agree. A preprint's line scans find more La at two of HfO₂'s walls than in the domains (arXiv:2603.15041), and our mark, set beforehand, was that La paired with a vacancy binds by over 0.05 eV at more than half of the walls. It does so at four of the six that were calculated, one of them by only 0.07 eV, and the other two give no binding, since the vacancy hops. That too is weak, as it tests only a sign, and our rule for telling a hop was settled after those runs.", "doubts": ["Some of these results are doubtful; see the notes after them."], "wall_energy_mJ_per_m2": {"r²SCAN+rVV10": 497.1, "r²SCAN": 439.8, "PBEsol": 467.2, "LDA": 528.2, "HSE06": 407.1}, "barrier_to_one_step_mJ_per_m2": {"r²SCAN+rVV10": 6.3, "r²SCAN": 8.1, "LDA": 11.8}, "frame": "The wall lies in the xy plane, with the domain A above it and B below, and a step moves it upwards, so that B grows. From the non-polar parent, A's cations are shifted against its anions towards +x, and B's towards −x, and at a 90° wall both towards +z as well. A row is a line of atoms along x.", "in_r²SCAN+rVV10": {"single_domain": {"lattice_Å": {"a": 5.271, "b": 4.909, "c": 5.136}, "tensile_stress_GPa": {"a": -3.7, "b": -10.0, "c": 0.0}, "change_of_polarisation_as_the_wall_passes_by_Berry_phases_µC_per_cm2": 120.8}, "expansion_across_the_wall_pm": 10, "offset_of_A's_cation_lattice_from_B's_along_x_and_y_pm": [-38, -6], "rows_across_the_wall": {"columns": "element, height above the wall (Å), shift along x (Å) from the middle of its four cations in the cubic parent", "rows": ["O -7.9 0.001", "O -7.9 0.595", "O -5.3 0.009", "O -5.3 0.545", "O -2.6 -0.001", "O -2.6 0.444", "O 0.0 -0.177", "O 0.0 0.175", "O 2.6 -0.445", "O 2.6 0.000", "O 5.3 -0.546", "O 5.3 -0.009", "O 7.9 -0.593", "O 7.9 -0.001"]}, "bonds_and_charges": {"about": "An ion's neighbours are the counter-ions within 1.27 times the mean of its three shortest bonds.", "in_a_domain": {"Zr": {"ions_by_number_of_neighbours": {"7": 4}, "shortest_mean_longest_bond_Å": [2.013, 2.149, 2.222], "least_and_most_Bader_charge": [2.69, 2.69]}, "O": {"least_and_most_Bader_charge": [-1.35, -1.34]}}, "within_2.9_Å_of_the_wall": {"O": {"least_and_most_Bader_charge": [-1.37, -1.32]}, "Zr": {"ions_by_number_of_neighbours": {"7": 4}, "shortest_mean_longest_bond_Å": [2.029, 2.153, 2.425], "least_and_most_Bader_charge": [2.68, 2.69]}}, "the_same_at_the_top_of_the_step": {"Zr": {"ions_by_number_of_neighbours": {"6": 1, "7": 3}, "shortest_mean_longest_bond_Å": [2.017, 2.14, 2.324], "least_and_most_Bader_charge": [2.68, 2.7]}, "O": {"least_and_most_Bader_charge": [-1.37, -1.32]}}}, "step": {"wall's_area_in_the_cell_Å2": 25.2, "images'_energies_meV": [0, 1, 3, 5, 7, 7, 8, 9, 10, 8, 10, 9, 8, 8, 7, 8, 8, 7, 6, 4, 2, 0, -1], "share_of_the_step's_dipole_by_formal_charges": [0.0, 0.05, 0.1, 0.15, 0.21, 0.25, 0.3, 0.38, 0.38, 0.37, 0.45, 0.48, 0.52, 0.59, 0.63, 0.64, 0.7, 0.74, 0.79, 0.84, 0.9, 0.95, 1.0], "furthest_move": "O, by 0.47 Å", "order": "The cell's 4 moving rows go partly out of step.", "field_that_would_tilt_every_image_below_the_start_to_first_order_MV_per_cm": 0.67}}, "in_r²SCAN": {"lattice_Å": {"a": 5.286, "b": 4.92, "c": 5.15}, "tensile_stress_GPa": {"a": -3.5, "b": -10.0, "c": 0.0}, "change_of_polarisation_as_the_wall_passes_by_Berry_phases_µC_per_cm2": 116.6}, "in_PBEsol": {"lattice_Å": {"a": 5.256, "b": 4.899, "c": 5.125}, "tensile_stress_GPa": {"a": -3.6, "b": -9.6, "c": 0.0}, "change_of_polarisation_as_the_wall_passes_by_Berry_phases_µC_per_cm2": 121.6}, "band_edges": {"about": "On the k-mesh, with the potentials lined up in the middles of the domains.", "r²SCAN+rVV10": {"gap_of_a_single_domain_eV": 4.325, "gap_of_the_cell_with_walls_eV": 4.334, "shifts_of_its_valence_and_conduction_edges_eV": [0.03, 0.04]}, "HSE06": {"gap_of_a_single_domain_eV": 5.441, "gap_of_the_cell_with_walls_eV": 5.45, "shifts_of_its_valence_and_conduction_edges_eV": [0.03, 0.04]}}, "structure_in_r²SCAN+rVV10": {"about": "The atoms within 5.5 Å of the plane where the domains were joined, in Å.", "cell": [[5.136, 0.0, 0.0], [0.0, 4.909, 0.0], [0.001, -0.128, 52.908]], "atoms": ["Zr 0.095 0.137 -5.143", "Zr 2.674 2.410 -5.481", "O 1.943 4.061 -4.601", "O 4.475 4.063 -3.416", "O 1.391 1.463 -3.853", "O 3.954 1.481 -4.104", "Zr 0.079 2.415 -2.511", "Zr 2.670 0.133 -2.823", "O 1.821 3.471 -1.903", "O 4.329 3.475 -0.894", "O 1.342 1.136 -1.089", "O 3.917 1.127 -1.499", "Zr -0.038 0.137 0.135", "Zr 2.675 2.533 -0.152", "O 1.413 3.742 0.898", "O 3.904 3.726 1.560", "O 0.983 1.195 1.741", "O 3.629 1.211 1.076", "Zr -0.276 2.407 2.789", "Zr 2.437 -0.107 2.503", "O 1.056 3.804 3.727", "O 3.618 3.813 4.136", "O 0.578 1.469 4.541", "O 3.205 1.465 3.530", "Zr -0.270 -0.102 5.460", "Zr 2.320 2.524 5.148"]}, "notes_on_the_results": {"doubts": ["So flat a band is near the limit of its relaxation. "]}, "run_times": ["r²SCAN+rVV10 relaxation of the unit cell in our DFT code, with starts or steps proposed by the learned potential PET-MAD, and its Berry phases, 2 runs (12 atoms): 42 to 179 s each on 8 vCPUs (AMD EPYC, Intel Xeon).", "r²SCAN+rVV10 relaxations and elastic bands of a clean wall in our DFT code, with starts or steps proposed by the learned potential PET-MAD and a rough term for long-range fields (120 atoms): 1,636 s on 16 vCPUs (AMD EPYC).", "search for a wall's forms by the learned potential PET-MAD, with a rough term for long-range fields, 2 runs (120 atoms): 610 to 625 s each on 16 vCPUs (AMD EPYC, Intel Xeon).", "r²SCAN+rVV10 relaxation of a clean wall in our DFT code, with starts or steps proposed by the learned potential PET-MAD, 4 runs (120 atoms): 96 to 803 s each on 16 vCPUs (AMD EPYC, Intel Xeon).", "search for a wall's paths by the learned potential PET-MAD, with a rough term for long-range fields (120 atoms): 1,012 s on 16 vCPUs (AMD EPYC).", "r²SCAN+rVV10 elastic band of a clean wall in our DFT code, with starts or steps proposed by the learned potential PET-MAD and a rough term for long-range fields, 3 runs (120 atoms): 2,427 to 4,204 s each on 16 vCPUs (AMD EPYC, AMD EPYC 9755, Intel Xeon).", "r²SCAN+rVV10 single points in our DFT code, with a search for lower electronic states (120 atoms): 490 s on 16 vCPUs (AMD EPYC).", "LDA relaxation of the unit cell in our DFT code, with starts or steps proposed by the learned potential PET-MAD, and its Berry phases, 2 runs (12 atoms): 42 to 48 s each on 8 vCPUs (AMD EPYC).", "LDA single points in our DFT code, with a search for lower electronic states (120 atoms): 178 s on 16 vCPUs (Intel Xeon 6975P-C).", "HSE06 relaxation of the unit cell in our DFT code, with starts or steps proposed by the learned potential PET-MAD, 2 runs (12 atoms): 51 to 54 s each on 8 vCPUs (AMD EPYC).", "HSE06 single points in our DFT code, with a search for lower electronic states (120 atoms): 101 s on one H100.", "r²SCAN relaxation of the unit cell in our DFT code, with starts or steps proposed by the learned potential PET-MAD, and its Berry phases, 2 runs (12 atoms): 49 to 162 s each on 8 vCPUs (AMD EPYC, Intel Xeon).", "r²SCAN relaxations and elastic bands of a clean wall in our DFT code, with starts or steps proposed by the learned potential PET-MAD and a rough term for long-range fields (120 atoms): 3,737 s on 16 vCPUs (Intel Xeon).", "r²SCAN relaxation of a clean wall in our DFT code, with starts or steps proposed by the learned potential PET-MAD, 2 runs (120 atoms): 156 to 167 s each on 16 vCPUs (AMD EPYC, Intel Xeon 6975P-C).", "r²SCAN elastic band of a clean wall in our DFT code, with starts or steps proposed by the learned potential PET-MAD and a rough term for long-range fields, 2 runs (120 atoms): 2,253 to 6,354 s each on 16 vCPUs (AMD EPYC 9755, Intel Xeon 6975P-C).", "r²SCAN single points in our DFT code, with a search for lower electronic states (120 atoms): 1,089 s on 16 vCPUs (AMD EPYC 9755).", "PBEsol relaxation of the unit cell in our DFT code, with starts or steps proposed by the learned potential PET-MAD, and its Berry phases, 2 runs (12 atoms): 51 to 200 s each on 8 vCPUs (AMD EPYC, Intel Xeon).", "PBEsol relaxations and elastic bands of a clean wall in our DFT code, with starts or steps proposed by the learned potential PET-MAD and a rough term for long-range fields (120 atoms): 4,149 s on 16 vCPUs (Intel Xeon).", "PBEsol relaxation of a clean wall in our DFT code, with starts or steps proposed by the learned potential PET-MAD, 2 runs (120 atoms): 88 to 94 s each on 16 vCPUs (AMD EPYC, Intel Xeon 6975P-C).", "PBEsol elastic band of a clean wall in our DFT code, with starts or steps proposed by the learned potential PET-MAD and a rough term for long-range fields (120 atoms): 1,869 s on 16 vCPUs (Intel Xeon 6975P-C).", "PBEsol single points in our DFT code, with a search for lower electronic states (120 atoms): 195 s on 16 vCPUs (Intel Xeon 6975P-C)."]}